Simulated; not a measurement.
{"material": "amorphous Ge₃₇Te₅₀Se₁₃", "nominal_atomic_percent": {"Ge": 37.0, "Se": 13.0, "Te": 50.0}, "how_its_cells_were_made": "A learned potential (a NEP) cooled 6 melts of about 100 atoms (starting temperature 1200 K) at 0.7 K/ps, under 0.3 GPa, and another, PET-MAD, annealed them. VASP, in r²SCAN+rVV10 without spin, then relaxed each glass's atoms and volume at 0 K. The melts were cooled under a load, which was chosen to bring six trial glasses near their measured densities. So fast a quench leaves more disorder than a real glass has, and the composition may really crystallise or unmix.", "cell": "Number 5 of 6. One cell's values scatter about the glass's.", "atoms_in_the_cell": {"Ge": 37, "Se": 13, "Te": 50}, "structure": {"method": "A learned potential's quench, last relaxed in r²SCAN+rVV10 by our DFT code.", "cubic_cell_side_angstrom": 14.716, "positions_angstrom": {"Ge": [[1.05, 10.81, 3.84], [0.8, 7.22, 3.01], [5.36, 5.59, 1.51], [6.48, 4.38, 5.08], [4.84, 8.71, 12.23], [8.16, 11.59, 6.32], [5.39, 2.28, 14.08], [2.32, 7.51, 5.18], [7.9, 8.78, 14.41], [12.32, 2.82, 10.21], [7.31, 12.37, 2.59], [2.09, 3.25, 5.64], [5.49, 10.57, 9.09], [9.9, 9.85, 9.39], [1.37, 1.78, 2.29], [10.77, 4.81, 10.13], [9.53, 5.53, 1.84], [7.49, 9.1, 9.3], [9.42, 11.09, 2.12], [10.87, 7.86, 4.3], [6.05, 2.24, 10.41], [9.2, 1.81, 8.3], [4.61, 5.56, 12.07], [12.08, 6.52, 8.96], [8.33, 13.16, 9.84], [12.77, 7.31, 12.84], [4.15, 5.03, 8.09], [1.13, 14.34, 11.28], [1.51, 0.09, 4.03], [14.63, 12.6, 8.99], [13.66, 5.83, 1.96], [5.31, 7.17, 7.1], [13.01, 10.7, 11.81], [8.61, 13.95, 5.34], [3.04, 12.97, 1.6], [11.69, 3.89, 13.6], [6.8, 13.89, 13.31]], "Se": [[2.93, 7.39, 11.87], [8.31, 8.95, 2.15], [8.52, 0.76, 10.38], [5.38, 8.65, 14.53], [10.29, 5.39, 12.39], [7.52, 14.62, 3.29], [7.98, 1.37, 6.35], [6.9, 3.41, 12.36], [11.91, 1.87, 12.37], [7.58, 7.78, 7.28], [14.08, 9.24, 3.27], [13.58, 14.09, 10.52], [3.72, 4.03, 10.24]], "Te": [[13.53, 1.9, 1.75], [7.68, 6.04, 0.05], [4.77, 0.28, 12.02], [8.6, 4.3, 8.73], [3.33, 9.82, 2.95], [14.12, 6.89, 10.52], [0.07, 12.97, 2.77], [6.22, 12.95, 8.2], [3.72, 9.19, 7.67], [5.69, 12.35, 0.49], [3.61, 4.4, 14.33], [13.16, 3.89, 3.62], [11.71, 1.29, 8.17], [10.69, 11.14, 4.51], [1.21, 12.38, 13.05], [0.19, 3.15, 9.84], [11.58, 10.69, 0.51], [10.36, 3.19, 1.02], [11.59, 12.77, 13.33], [2.38, 8.0, 1.07], [1.18, 2.13, 12.18], [1.44, 11.28, 6.37], [8.15, 11.94, 12.12], [11.12, 13.93, 4.58], [10.72, 9.15, 11.74], [11.18, 8.55, 7.54], [2.47, 3.96, 3.13], [6.59, 3.39, 2.61], [4.55, 2.83, 6.6], [14.45, 10.1, 9.66], [6.84, 7.34, 11.09], [13.76, 12.75, 6.48], [4.31, 11.1, 11.34], [8.44, 1.1, 14.06], [2.6, 0.7, 0.32], [14.03, 14.0, 14.21], [0.49, 1.18, 6.15], [10.1, 14.17, 0.79], [9.33, 5.63, 4.42], [3.87, 13.87, 4.07], [12.61, 4.84, 7.01], [14.1, 5.04, 14.14], [14.28, 9.37, 13.73], [13.29, 6.95, 5.33], [4.92, 6.68, 4.52], [6.28, 10.97, 4.53], [11.49, 7.35, 1.58], [2.35, 13.64, 9.08], [10.55, 12.32, 8.76], [1.66, 5.48, 7.1]]}}, "density": {"method": "The volume that VASP's r²SCAN+rVV10 gave after the learned potential's quench.", "known_error": "It was about 4% under the measured density in 32 chalcogenide glasses and films.", "g_per_cm3": 5.26}, "thermal_conductivity": {"method": "Calculated by the harmonic theory of Allen and Feldman, in r²SCAN+rVV10 without spin, by our plane-wave PAW DFT code. That relaxed the cell's atoms again at its volume, to 0.003 eV/Å, and found its force constants by perturbation theory, at 300 eV and Γ. They were interpolated to 4×4×4 wavevectors, with the long-ranged forces of the Born charges. A mode's diffusivity sums its couplings to the others by the heat flux, and we gave that sum's delta function a Gaussian's standard deviation of 0.31 meV, which is four spacings of the lower half of the modes. The modes have Bose–Einstein statistics, and the structure is frozen at every temperature. Anharmonicity, the long free paths of sound waves, any electrons' heat and a film's interfaces are left out.", "known_error": "It usually reads low, and it failed its check on changes. For about 35 chalcogenide glasses and films at room temperature, it gave a median of about 0.75 of the measured value, and 0.6 to 1.15 for eight in ten. Most bulk selenides read about 0.7, as did Ge₂Sb₂Te₅, the best-measured film, while one laboratory's films and two Te-rich glasses mostly read high. It followed the changes among bulk Ge–Ga–Se glasses, but among like tellurides it did worse than assuming none. Other temperatures are unchecked, and many such glasses soften or crystallise below 600 K.", "cautions": ["Some of these results are doubtful; see the notes after them."], "at_300_k_w_per_m_k": 0.141, "along_x_y_and_z_at_300_k_w_per_m_k": [0.116, 0.155, 0.152], "by_temperature_w_per_m_k": {"100 K": 0.132, "150 K": 0.137, "200 K": 0.14, "250 K": 0.141, "300 K": 0.141, "400 K": 0.142, "500 K": 0.142, "600 K": 0.142}, "notes_on_the_results": {"cautions": ["In this cell, some interpolated modes away from Γ are imaginary, and are left out."]}}, "dielectric_response": {"method": "Perturbation theory in r²SCAN+rVV10 by our DFT code, on one shifted k-point, with the ions' part from the harmonic modes at Γ. One soft mode can dominate that part in a cell.", "known_error": "These weren't checked against measurements, and defect levels in a quenched cell's gap can inflate them. In 99 chalcogenide cells the electronic constant was a median 6% above that of a method in VASP, and the static one 9%. In this cell, the program warned that the k-points may be too few for this response.", "electronic_dielectric_constant": 15.3, "static_dielectric_constant": 26.1, "mean_born_charges_e": {"Ge": 2.05, "Se": -2.09, "Te": -0.97}}, "run_times": ["r²SCAN+rVV10 relaxation, perturbation theory with a field and Allen–Feldman sums in our DFT code (100 atoms): 1,271 s on 16 vCPUs (AMD EPYC)."]}